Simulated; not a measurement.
{"formula": "Ca2Bi2O7", "space_group": "Imma", "property": "refractive index and optical absorption", "method": {"name": "r²SCAN by independent particles, moved to HSE06's gap, without excitons, local fields, phonons or spin–orbit coupling", "program": "dft", "known_error": "In our tests on 54 crystals with direct gaps over 1.2 eV, it missed the refractive index measured below the gap by 3% on average, while Abbe numbers were about a quarter too high, and absorption near the edge was often only half the measured."}, "notes": ["If p, d or f levels of Bi form a band edge, spin–orbit coupling mixes them, which can brighten a weak or forbidden transition, though not one that parity forbids, and can shrink the spread between polarisations.", "The onsets share the error of HSE06's gap. In our tests on 150 semiconductors to which it gave 1 to 4 eV, HSE06 missed the measured gap by 0.3 eV on average, and was up to about 1 eV too narrow in ionic ones."], "caution": "Some of these results are doubtful; see the notes after them.", "structure": {"cell": {"a": 7.655, "b": 10.629, "c": 7.643}, "sites": [["Ca", "4a", 0, 0, 0], ["Ca", "4c", 0.25, 0.25, 0.25], ["Bi", "4b", 0, 0, 0.5], ["Bi", "4d", 0.25, 0.25, 0.75], ["O", "4e", 0, 0.25, 0.8531], ["O", "8h", 0, 0.0971, 0.2641], ["O", "16j", 0.2177, 0.1182, 0.5525]], "relaxed_in": "r²SCAN", "starting_structure": "a guess, made by putting other elements into another crystal's structure, and relaxing or resizing it with learned potentials"}, "values": {"refractive_index_at_long_wavelengths": 2.13, "electronic_permittivity": 4.55, "refractive_index_at_589_nm": 2.33, "refractive_index_at_589_nm_by_polarisation": {"along a": 2.38, "along b": 2.31, "along c": 2.3}, "birefringence_at_long_wavelengths": 0.013, "birefringence_at_589_nm": 0.082, "abbe_number": null, "onset_of_direct_absorption_at_1_per_μm_eV": 2.15, "onset_above_band_gap_eV": 0.25, "onset_of_direct_absorption_at_10_per_μm_eV": 3.34, "direct_absorption_at_589_nm_per_μm": 0.63, "efficiency_of_an_ideal_solar_cell_0.5_μm_thick_by_direct_absorption_percent": 16.9}, "ground_state": {"method": "r²SCAN", "program": "dft", "energy_above_hull_meV_per_atom": 0, "magnetic_order": "none"}, "notes_on_the_results": {"notes": ["Every transition is moved up by 0.78 eV, which makes the least direct gap 1.90 eV, as in HSE06. That is also its band gap.", "The transition across r²SCAN's least direct gap, at Γ, is forbidden or nearly so: its Kane energy 2|p|²/m is under 0.01 eV. The first transition at that point whose mean Kane energy is 1 eV or more lies 0.57 eV higher.", "Some polarisation reaches 1 per μm at 2.09 eV, and at 2.34 eV all of them do, a spread of 0.25 eV. By axis, it is first reached at 2.09 eV along a, 2.34 eV along b and 2.22 eV along c.", "Up to 9 eV, the mean ε₂, smoothed, has peaks of 3.2 at 4.8 eV and 4.1 at 7.4 eV.", "Light of 589 nm lies above the direct gap, so the index there is the real part of a complex one, which we haven't tested and which can change fast with the wavelength. The mean index rises by 0.1115 from 656 to 486 nm, for an Abbe number of 11.9, which doesn't count, since the crystal absorbs at or near those wavelengths.", "Sunlight (AM1.5G) offers 17.0 mA/cm² above the band gap of 1.90 eV, of which a film 500 nm thick on a mirror, with no reflection at its front, absorbs 11.6. With only the radiative loss of a perfect absorber with that gap, a film's efficiency would be 16.9%.", "The remaining notes are on the crystal's structure and ground state.", "At its size, the gap in r²SCAN is typically 20 to 40% too narrow, by our tests, and can be under half the real one."]}, "run_times": {"this_property": ["HSE06 single point with band energies (22 atoms, 48 k-points, bands at 1 k-point): 11 min on 16 vCPUs (AMD EPYC).", "r²SCAN single point with independent-particle optics, 2 runs (22 atoms, 4×4×4 k-mesh): 13 s (1 k-point for the optics, 49 empty bands) and 3.5 min (87 empty bands) on 4 vCPUs (AMD EPYC).", "Together these used 3.1 vCPU-hours."]}}